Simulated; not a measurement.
{"formula": "Y6BiTe5", "space_group": "C2/m", "property": "optical response and colour of a metal", "method": {"name": "r²SCAN+rVV10", "program": "dft", "known_error": "In our tests on 21 metals, its reflectance near 633 nm missed the measured one by 4 percentage points in the median, but by 19 to 28 in copper, TiN and AuAl₂, and in an earlier test by 38 in VN."}, "notes": ["The spectrum is that of independent particles, without local fields or spin–orbit coupling. The free electrons' damping isn't calculated, but taken as 0.1 eV. The transitions between bands are smeared by 0.1 eV, and their lifetimes, which would smooth peaks and dips, are left out.", "A reflectance is a flat surface's at normal incidence, and the colour is that of its mirror reflection in daylight. They and ε are means over polarisations. The film is free-standing and has that mean ε, and the sunlight is AM1.5G. The sphere is far smaller than the wavelength, and a value for a range is a mean over photon energy. The dip is the lowest clear local minimum from 390 to 750 nm, and its place is only rough.", "The lowest plasmon is taken as the first energy at which ε₁ rises through zero with an ε₂ under 2, or under 5 if that zero is sharp. The strongest peak of energy loss can lie far higher. Over 8 eV ε₁ often grazes zero, so the plasmon can be many eV wide, and another zero could have counted. Its energy hasn't been tested against measurement."], "values": {"unscreened_plasma_energy_of_free_electrons_eV": 4.7, "least_unscreened_plasma_energy_over_polarisations_eV": 4.46, "polarisation_of_plasmon_and_onset": "none, as they are those of the mean ε", "lowest_plasmon_eV": 15.85, "interband_onset_eV": null, "reflectance_percent": {"450 nm": 25, "550 nm": 16, "633 nm": 17, "650 nm": 20}, "permittivity_at_633_nm": {"ε1": 0.93, "ε2": 2.8}, "dip_in_reflectance": {"wavelength_nm": 590, "reflectance_percent": 15}, "interband_ε2": {"0.5 eV": 10, "0.75 eV": 3.3, "1 eV": 2.2, "1.25 eV": 1.9, "1.5 eV": 1.9, "2 eV": 2.5, "3 eV": 5.8, "5 eV": 9.5}, "colour_CIELAB": {"L*": 48, "a*": 5, "b*": -14, "C*": 15}, "sunlight_absorbed_by_an_opaque_piece_percent": 49, "daylight_through_a_10_nm_film_percent": 72, "width_of_hyperbolic_range_eV": 0.0, "absorption_of_a_small_sphere_in_water_um2_per_um3": {"400 to 700 nm": 16, "700 to 1350 nm": 24}, "mean_interband_ε2_from_800_to_2500_nm": 3.0}, "structure": {"cell": {"a": 7.567, "b": 13.097, "c": 7.525, "beta": 109.57}, "sites": [["Y", "4i", 0.2501, 0, 0.7477], ["Y", "8j", 0.2498, 0.3336, 0.7485], ["Bi", "2a", 0, 0, 0], ["Te", "2d", 0, 0.5, 0.5], ["Te", "4g", 0, 0.3332, 0], ["Te", "4h", 0, 0.1667, 0.5]], "relaxed_in": "r²SCAN+rVV10", "starting_structure": "a calculated one from the Alexandria database"}, "ground_state": {"method": "r²SCAN+rVV10", "program": "dft", "energy_above_hull_meV_per_atom": 25, "magnetic_order": "none"}, "notes_on_the_results": {"notes": ["The free electrons' plasma energy is 4.70 eV (4.8 at 36° from a, 4.8 along b and 4.5 at 16° from c). The mean ε₁ first rises through zero at 1.86 eV, but with an ε₂ of 2.8 that is too damped to count as a plasmon. With such a loss a zero counts only if its width is under a fifth of its energy, and this one's width is 0.60 eV. The lowest zero that is sharp, or has little loss, is the plasmon at 15.85 eV.", "Up to 8 eV, the mean ε₂ of the transitions between bands has a local peak of 9.5 at 4.9 eV. It is already over 1 at 0.3 eV, the lowest energy that is looked at, so no onset is given. A clear window, in which it stays under 1 just above the plasmon, is looked for only where the plasmon lies under 5 eV.", "Between 0.5 and 5 eV, a small sphere of it in water absorbs with its most prominent peak at 1.57 eV, where its cross-section for each volume is 65 μm² per μm³ and ε is −3.5 + 2.6i. The sphere's plasmon needs ε₁ near −3.5 and a small ε₂.", "From 6.01 eV to 6.12 eV, ε₁ is negative for one polarisation and positive for another. But to count as hyperbolic it has to be larger in size than ε₂ in both, and no such range is 0.05 eV wide. Within that stretch it comes nearest at 6.07 eV, where ε is −0.36 + 8.8i at 21° from c and 0.33 + 9.0i along b."]}, "run_times": {"this_property": ["r²SCAN+rVV10 single point with independent-particle optics (12 atoms, 192 k-points, 48-point k-mesh for the optics, 208 bands, k·p interpolation between the k-points): 76 s on 16 vCPUs (AMD EPYC)."]}}